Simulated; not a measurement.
{"formula": "Mo9Se11", "space_group": "Cmcm", "property": "vacancy", "of": {"defect": "Mo vacancy", "site": ["Mo", "8g", 0.1881, 0.3788, 0.25], "charge": 0}, "method": {"name": "r²SCAN supercell, relaxed in a fixed cell", "program": "dft", "known_error": "In 25 pure metals the vacancy's energy was 0.3 eV from the measured one on average and up to 1.1 eV off; no alloy or metallic compound was checked, and of magnetic compounds only two oxides, whose O vacancies were 0.3 and 0.9 eV too high."}, "notes": ["It is in an antiferromagnetic supercell of 80 atoms that repeats every 12.1 Å.", "An element's sites are numbered in the order in which the structure lists them.", "The remaining notes are on the crystal's structure and ground state.", "A real form can lie above another if it is made at high pressure or temperature. DFT can also misrank two forms, as r²SCAN puts rutile above anatase, and hcp Co above bcc."], "caution": "Some of these results are doubtful; see the notes after them.", "structure": {"cell": {"a": 12.064, "b": 13.185, "c": 11.221}, "sites": [["Mo", "4c", 0, 0.1462, 0.25], ["Mo", "8f", 0, 0.3202, 0.13], ["Mo", "8g", 0.1881, 0.3788, 0.25], ["Mo", "16h", 0.1898, 0.2071, 0.1302], ["Se", "4c", 0, 0.4879, 0.25], ["Se", "8f", 0, 0.1495, 0.019], ["Se", "8g", 0.1442, 0.763, 0.25], ["Se", "8g", 0.1779, 0.0395, 0.25], ["Se", "16h", 0.1735, 0.3803, 0.0195]], "relaxed_in": "r²SCAN", "starting_structure": "a calculated one from the Materials Project"}, "values": {"formation_energy_with_its_atom_put_in_its_element_eV": 2.06, "the_same_with_no_atom_moved_eV": 2.42, "element_as": "bcc Mo (space group Im-3m)", "change_of_net_moment_muB": 1.7}, "ground_state": {"method": "r²SCAN", "program": "dft", "energy_above_hull_meV_per_atom": 60, "magnetic_order": "antiferromagnetic", "kind_of_order_is_decided_in_this_method": false}, "notes_on_the_results": {"notes": ["Of the sites that DFT relaxed, the cheapest is Mo3.", "Relaxing moves the nearest atoms: 5 Se by between 0.15 Å inwards and 0.21 Å outwards; 4 Mo by 0.04 Å inwards on average.", "The vacancy is set against the supercell relaxed without it, which lies 0.14 eV under the undistorted crystal. A learned potential (PET-OMat) gave DFT its first guesses, and found no other low minimum by pushing the atoms around this vacancy. Also relaxed: Mo4, 0.18 eV higher (its largest move is Se's 0.24 Å); Mo1, 0.51 eV higher (its largest move is Se's 0.23 Å); Mo2, 0.57 eV higher (its largest move is Se's 0.33 Å). That comparison is only on the relaxation's coarser k-points.", "The crystal lies above a mixture that has elemental Mo, so Mo's chemical potential in it may be above the element's, which would raise the energy by as much.", "The remaining notes are on the crystal's structure and ground state.", "Another structure of this formula, a measured one (COD 4327371) in space group P6_3/m, lies 8 meV per atom below the crystal.", "The magnetic order is undecided, since the lowest states are too close to rank with confidence. DFT often gives a metal weak moments that the real one lacks, so this one's may not be real."]}, "run_times": {"this_property": ["The learned potential PET-OMat, relaxations of a supercell with a vacancy (79 atoms, 4 defect positions): 68 s on 16 vCPUs (AMD EPYC).", "r²SCAN relaxation in a fixed cell, 10 runs (12 k-points, spin-polarised): from 6.6 min (79 atoms, 12 steps) to 26 min (79 atoms, 15 steps) on 16 vCPUs, summing to 2.1 h.", "r²SCAN single point, 10 runs: from 89 s (79 atoms, 12 k-points) to 24 min (79 atoms, 96 k-points, spin-polarised) on 16 vCPUs, summing to 65 min.", "Together these used 52 vCPU-hours.", "Its runs, timed or not, include those on the perfect crystal, but not any shared ones behind its element's energy."]}}